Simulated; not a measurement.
{"formula": "Zr3Cu4Si2", "space_group": "P-62m", "property": "Bader charges", "method": {"name": "r²SCAN, with Bader's analysis of the density", "program": "our DFT code", "known_error": "In our tests on over 100 crystals, our DFT code's and VASP's mean charges of an element differed by 0.01 e in the median, and by about 0.3 e at most, in perchlorates, where our DFT code's match a calculation with all the electrons."}, "notes": ["Sites are numbered by element in the order of the structure's list, and are given only where an element's atoms differ by 0.05 e or more.", "A Bader charge is not an oxidation state: in a salt it's usually smaller, and in an alloy it also counts how the atoms share the space.", "Our own script averages the atoms' charges, and gives any maximum of the density on a bond between two like atoms of a non-metal or metalloid to those atoms.", "Electrons between the atoms, as in an electride, count as an atom's unless the density has a maximum there."], "structure": {"cell": {"a": 6.333, "c": 3.987}, "sites": [["Zr", "3f", 0.4101, 0, 0], ["Cu", "1a", 0, 0, 0], ["Cu", "3g", 0.7539, 0, 0.5], ["Si", "2d", "1/3", "2/3", 0.5]], "relaxed_in": "r²SCAN", "starting_structure": "a measured one from the Crystallography Open Database"}, "values": {"mean_charges_e": {"Zr": 1.52, "Cu": -0.52, "Si": -1.23}, "charges_of_unlike_sites_e": {"Cu1": -0.67, "Cu2": -0.48}, "mean_basin_volumes_Å3": {"Zr": 14.1, "Cu": 14.5, "Si": 19.0}}, "ground_state": {"method": "r²SCAN", "program": "our DFT code", "energy_above_hull_meV_per_atom": 0, "magnetic_order": "none"}, "run_times": {"this_property": ["Our DFT code, r²SCAN single point with Bader charges (9 atoms, 832 k-points): 27 s on 4 vCPUs (AMD EPYC)."]}}